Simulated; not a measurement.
{"formula": "Cs2SO4", "space_group": "Pnma", "property": "the optical frequencies, with the atoms that move in each", "method": {"name": "lattice dynamics at Γ, starting from the crystal as relaxed in r²SCAN+rVV10", "program": "our DFT code", "run_in": "r²SCAN+rVV10", "as_run": ["Our DFT code calculated the vibrations at Γ from displacements in r²SCAN+rVV10, for the relaxed crystal."], "in_general": "The harmonic frequencies at the zone centre of the primitive cell are calculated in the ground state's own method and magnetic order, for a metal or an insulator. They leave out the longitudinal shift, anharmonicity and the rest of the zone, so they can't show that a crystal is stable. Against 15 or more crystals' measurements, r²SCAN's and HSE06's highest frequency was typically 2 or 3% off, more if soft. Our DFT code gives the force constants, or VASP the forces on displaced atoms, from which our own scripts take them. The scripts impose the crystal's symmetry and the acoustic sum rule, and find the modes."}, "notes": ["Our DFT code calculated the vibrations at Γ from displacements in r²SCAN+rVV10, for the relaxed crystal."], "values": {"lowest_optical_vibration_at_Γ_in_cm⁻¹": 42, "highest_vibration_at_Γ_without_the_longitudinal_shift_in_cm⁻¹": 1136}, "structure": {"cell": {"a": 8.165, "b": 6.196, "c": 10.837}, "sites": [["Cs", "4c", 0.0141, 0.25, 0.1986], ["Cs", "4c", 0.325, 0.25, 0.9079], ["S", "4c", 0.2574, 0.25, 0.5827], ["O", "4c", 0.2015, 0.25, 0.4519], ["O", "4c", 0.4388, 0.25, 0.589], ["O", "8d", 0.1922, 0.0542, 0.6452]], "relaxed_in": "r²SCAN+rVV10", "starting_structure": "a measured one from the Crystallography Open Database"}, "notes_on_the_results": {"notes": ["Optical vibrations at Γ in cm⁻¹, each with the element that has the largest share of its kinetic energy: 42 (79% Cs), 47 (85% Cs), 52 (79% Cs), 53 (87% Cs), 55 (88% Cs), 56 (95% Cs), 58 (82% Cs), 59 (95% Cs), 60 (84% Cs), 62 (97% Cs), 63 (98% Cs), 64 (98% Cs), 65 (89% Cs), 67 (93% Cs), 69 (99% Cs), 72 (95% Cs), 74 (85% Cs), 75 (95% Cs), 76 (99% Cs), 86 (90% Cs), 89 (90% Cs), 94 (76% O), 96 (76% O), 107 (73% O), 108 (72% O), 108 (64% O), 110 (79% O), 112 (66% O), 117 (80% O), 117 (60% O), 120 (54% O), 120 (96% O), 120 (61% O), 121 (87% O), 121 (96% O), 127 (95% O), 127 (63% O), 128 (77% O), 129 (72% O), 131 (81% O), 134 (78% O), 135 (80% O), 135 (68% O), 139 (85% O), 144 (68% O), 436 (100% O), 438 (100% O), 439 (100% O), 442 (100% O), 442 (100% O), 442 (100% O), 444 (100% O), 444 (100% O), 597 (77% O), 598 (78% O), 600 (79% O), 600 (78% O), 601 (77% O), 601 (77% O), 602 (78% O), 603 (78% O), 605 (78% O), 605 (80% O), 606 (79% O), 613 (80% O), 966 (100% O), 966 (100% O), 967 (100% O), 967 (100% O), 1082 (55% O), 1088 (55% O), 1088 (55% O), 1088 (55% O), 1088 (54% O), 1090 (55% O), 1091 (54% O), 1100 (55% O), 1112 (55% O), 1117 (54% O), 1134 (54% O), 1136 (54% O). In a polar crystal these are the transverse frequencies.", "Each element's frequency in cm⁻¹, if one of its atoms moved in every primitive cell, all in step, with the other atoms held, as a root mean square over sites and directions: Cs 72, S 796 and O 594. The root mean square of all the frequencies at Γ, with the three acoustic ones as zero, is 542 cm⁻¹."]}, "run_times": {"this_calculation": ["Our DFT code, r²SCAN+rVV10 finite-difference Γ-point phonons with their ground state (28 atoms, 24 k-points): 29 min on 16 vCPUs (AMD EPYC)."]}}